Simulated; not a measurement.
{"formula": "NaWO3", "space_group": "Pm-3m", "property": "orbital make-up of the electronic states", "method": {"name": "r²SCAN+U (U = 3 eV on W), with Löwdin's projections of the states", "program": "our DFT code", "known_error": "In our tests on eleven compounds of Cr to Ni, VASP's U, which acts on other orbitals than our DFT code's, gave the d states 1 to 9 points more of the valence edge, in one made the lowest empty state another band's, and moved the d states' centre up by up to 0.4 eV and the anion's p down by up to 0.6 in the five where those were compared, while another choice of orbitals often changes a share by 10 to 60% of itself."}, "notes": ["Our DFT code projects the states on free atoms' orbitals, made orthogonal by Löwdin's method, and our own script averages over energy, so counts and shares are approximate.", "A shell's centre is the mean energy of the middle 80% of its filled states, over all its element's atoms, and its marks are the means around their 10% and 90% points. Its count includes its share of the bonds, so a formally empty shell has one too.", "What a shell has below the lowest energy that is counted, as in the 2s bands of N, O and F, is left out, so its count can be short.", "Energies are from the Fermi level, and states are counted down to −12 eV. A shell may have gaps between its marks, so its centre is a mean and needn't be a level. Weight in a distant band can pull a mark far out, and the centre too.", "The U lowers the filled states of the shell that it acts on and raises the empty ones, so these figures depend on its size.", "Densities of states are of both spins, and are converged to about 5%, except beside narrow peaks and in dips. Those at the Fermi level are averaged over about 0.1 eV, so beside a steep edge they take in its tail.", "The rest of the states lies in shells that aren't named, such as most elements' outer s, or in no orbital, as between the atoms. Most metals' empty p shells aren't projected on, so their neighbours' counts and shares take in part of that weight.", "These states are calculated without spin–orbit coupling, which would split W 5d.", "The remaining notes are on the crystal's structure and ground state.", "The magnetic orders were compared without spin–orbit coupling, which is strong on W, and can change which is lowest.", "r²SCAN+U can choose the wrong magnetic order, or give one to a crystal that really has none.", "A U can give moments to a compound with one d electron that really has none, as it does the metal SrVO₃, and VO₂, whose ions really pair."], "caution": "The crystal's structure or ground state is in some doubt; see the notes after the results.", "structure": {"cell": {"a": 3.886}, "sites": [["Na", "1a", 0, 0, 0], ["W", "1b", 0.5, 0.5, 0.5], ["O", "3c", 0, 0.5, 0.5]], "relaxed_in": "r²SCAN+U (U = 3 eV on W)", "starting_structure": "a calculated one from the Materials Project"}, "values": {"filled_shells": {"W 5d": {"electrons_per_atom": 3.4, "centre_eV": -6.09, "lower_mark_eV": -9.0, "upper_mark_eV": -0.7}, "O 2p": {"electrons_per_atom": 5.0, "centre_eV": -5.86, "lower_mark_eV": -8.5, "upper_mark_eV": -3.8}}, "states_at_the_fermi_level_per_eV_per_atom": 0.17, "mean_states_per_eV_per_atom_in_ranges_from_the_fermi_level": {"−1.5 to 0 eV": 0.13, "−0.3 to 0 eV": 0.13, "0 to 0.3 eV": 0.22, "0 to 1.5 eV": 0.29}, "shares_at_the_fermi_level_percent": {"W 5d": 74, "O 2p": 23, "the rest": 3}, "states_at_the_fermi_level_per_eV_per_atom_of_its_element": {"W 5d": 0.64, "O 2p": 0.065}}, "ground_state": {"method": "r²SCAN+U", "program": "our DFT code", "energy_above_hull_meV_per_atom": 23, "magnetic_order": "antiferromagnetic"}, "notes_on_the_results": {"notes": ["Within 1.5 eV of the Fermi level the density of states, per eV and atom and averaged over about 0.1 eV, is highest (0.55) at +1.00 eV. It stays above half of that from +0.53 to +1.18 eV. Within 1.5 eV of the Fermi level it is lowest (0.043) at the lower end of that range.", "The remaining notes are on the crystal's structure and ground state.", "The lowest calculated mixture of competing phases rests on the fitted energy of W, with which that metal's compounds are usually off by 0.1 eV for each of its atoms, and seldom by over 0.3. Alloys and other metal-rich compounds of W are left out in r²SCAN+U, and one of them might lower the mixture.", "The electrons with a U may settle in several states, and this is the lowest that a search found in this cell.", "The crystal comes out as a metal with its U, which suits insulators: a U favours moments, and an order of charges or orbitals that would open a gap can be missed."]}, "run_times": {"this_property": ["Our DFT code, r²SCAN+U single point with density of states (20 atoms, 8×8×8 k-mesh, 15×15×15 k-mesh for the density of states, spin-polarised): 3.0 min on 16 vCPUs (AMD EPYC)."]}}